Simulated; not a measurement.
{"formula": "Nb8Ge", "space_group": "Fmmm", "property": "electric field gradients and quadrupole couplings", "method": {"name": "r²SCAN", "program": "dft", "known_error": "In our tests on 74 crystals, 83 quadrupole couplings of various elements lay typically 10% from the measured ones, and within 25% four times in five, though small ones can be far off."}, "notes": ["The gradients are for atoms at rest. Vzz is the tensor's principal value of largest size. A coupling is the size of eQVzz/h, for the isotope's tabulated quadrupole moment Q (Stone, IAEA, INDC(NDS)-0833, 2021). A site's number counts its element's sites in the structure's order."], "caution": "Some of these results are doubtful; see the notes after them.", "values": {"sites": {"Nb1": {"Vzz_1e21_V_per_m2": -2.85, "asymmetry": 0.46, "Vzz_axis": "along a", "isotope": "93Nb", "quadrupole_coupling_size_MHz": 22.1, "highest_NQR_line_MHz": 3.61}, "Nb2": {"Vzz_1e21_V_per_m2": -3.61, "asymmetry": 0.64, "Vzz_axis": "along b", "isotope": "93Nb", "quadrupole_coupling_size_MHz": 28.0, "highest_NQR_line_MHz": 4.5}, "Nb3": {"Vzz_1e21_V_per_m2": 1.79, "asymmetry": 0.16, "Vzz_axis": "at 25° to its shortest bond (to Nb)", "isotope": "93Nb", "quadrupole_coupling_size_MHz": 13.8, "highest_NQR_line_MHz": 2.3}, "Ge": {"Vzz_1e21_V_per_m2": -1.93, "asymmetry": 0.58, "isotope": "73Ge", "quadrupole_coupling_size_MHz": 9.17, "highest_NQR_line_MHz": 1.49}}}, "structure": {"cell": {"a": 4.63, "b": 9.849, "c": 13.966}, "sites": [["Nb", "8h", 0, 0.3302, 0], ["Nb", "8i", 0, 0, 0.3376], ["Nb", "16m", 0, 0.1649, 0.1651], ["Ge", "4a", 0, 0, 0]], "relaxed_in": "r²SCAN", "starting_structure": "a calculated one from the Alexandria database"}, "ground_state": {"method": "r²SCAN", "program": "dft", "energy_above_hull_meV_per_atom": 95, "magnetic_order": "none"}, "notes_on_the_results": {"notes": ["By Löwdin's projections, Nb1's d orbitals hold 4.38 electrons, and dxy + dx²−y² − (dxz + dyz)/2 − dz² is +0.02, with z along the axis of Vzz; Nb2's d orbitals hold 4.40 electrons, and dxy + dx²−y² − (dxz + dyz)/2 − dz² is −0.05, with z along the axis of Vzz; Nb3's d orbitals hold 4.30 electrons, and dxy + dx²−y² − (dxz + dyz)/2 − dz² is −0.02, with z along the axis of Vzz. These counts move charge from anions to cations, so they compare only between sites with like neighbours, and to about 0.03 electron. A positive imbalance makes Vzz more positive, but uneven p orbitals, which aren't counted, often outweigh it.", "At Ge, a coarser mesh of k-points may change the gradient by up to a quarter, or by 0.04 × 10²¹ V/m² where it is small."]}, "run_times": {"this_property": ["r²SCAN single point with electric field gradients, 2 runs (9 atoms): 14 s (1,372 k-points) and 18 s (2,592 k-points) on 16 vCPUs (AMD EPYC).", "r²SCAN single point (9 atoms, 648 k-points): 30 s on 4 vCPUs (AMD EPYC).", "Together these used 11 vCPU-minutes."]}}